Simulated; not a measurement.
{"material": "amorphous Ba₂Sc₂O₅ on GaN", "family": "amorphous insulators on GaN and silicon carbide", "design": {"channel": "GaN", "host": "Ba", "guest": "Sc", "share": 0.5, "nitrogen": 0}, "what": "one periodic stack of amorphous Ba₂Sc₂O₅ and GaN(0001), with two interfaces", "formula": "Ba22Ga120Sc22H18N120O64", "method": "Quenched from the melt with the learned potential PET-MAD, and partly relaxed in r²SCAN with the channel's inner planes held. The barriers use this stack's line-up, HSE06 edges for the channel, and dielectric-dependent PBE0 edges for the vibrating glass. The channel is two mirrored halves, whose backs are capped with hydrogen and face each other across a gap.", "check_against_measurements": {"summary": "Barriers for holes were compared with 18 photoemission values from three groups, mostly of simple oxides on GaN. A change of insulator within one group's values was 0.63 eV off, against 1.03 eV for predicting no change, but among the metal oxides alone it was hardly better than predicting no change. Barriers for electrons failed the same check (1.6 eV off, no better than no change), and oxynitrides, the interface's own dipole and the other properties are unchecked.", "properties": {"barrier for holes": {"bar": "missed, with an error in a change of 0.63 eV, where 0.5 was allowed and predicting no change gives 1.03", "least_change_taken_as_resolved": "0.65 eV"}}, "failed": {"barrier for electrons": "an error in a change of 1.63 eV, against a bar of 0.50 and 1.60 for predicting no change"}}, "known_limit": "Against 12 measured cases on GaN and SiC, ten of this method's conduction edges were within about 0.8 eV, as often high as low. MgO's was about 3 eV too low, and that of an oxide of Al and Ti 1.5 eV too high. So a change in the barrier for electrons between insulators was no better than predicting none.", "caveats": ["By our own rule, a cell is partly crystallised if its cations' strongest Bragg peak is over half a perfect crystal's. Glassy ones have 0.15 to 0.4 of it, and some lie between.", "The hybrid's gaps of these glasses can miss those of real films by about 2 eV either way. Silica's is 9.9 eV against a measured 8.9 (Afanas'ev and Stesmans, 2000), and MgO's barriers on GaN are 2.3 eV for holes and 0.1 for electrons, against a measured 1.2 and 2.8 (Supardan and colleagues, 2019)."], "quench_ps": 13.8, "partly_crystallised": false, "strongest_bragg_peak_of_the_cations": 0.261, "barriers_ev": {"electrons": 0.9, "holes": 0.683}, "r2scan_gap_at_one_k_point_ev": 2.126, "largest_force_left_ev_angstrom": 0.057, "structure_from_learned_potential": {"lattice_angstrom": [[9.567, 5.524, 0.0], [-9.567, 5.524, 0.0], [0.0, 0.0, 51.94]], "sites_fractional": [["Ga", 0.9972, 0.4941, 0.542], ["Ga", 0.1608, 0.8271, 0.5311], ["Ga", 0.0047, 0.0054, 0.5393], ["Ga", 0.1747, 0.3346, 0.5419], ["Ga", 0.3326, 0.6758, 0.5436], ["Ga", 0.3427, 0.1551, 0.5378], ["Ga", 0.5041, 0.5026, 0.5432], ["Ga", 0.6696, 0.8376, 0.5417], ["Ga", 0.4905, 0.0124, 0.538], ["Ga", 0.668, 0.3383, 0.5427], ["Ga", 0.8341, 0.668, 0.5414], ["Ga", 0.8323, 0.1659, 0.5407], ["N", 0.1626, 0.6604, 0.5278], ["N", 0.3234, 0.9897, 0.5226], ["N", 0.1776, 0.1684, 0.5283], ["N", 0.338, 0.5083, 0.5303], ["N", 0.5009, 0.8429, 0.53], ["N", 0.5008, 0.3337, 0.5287], ["N", 0.667, 0.6688, 0.5288], ["N", 0.835, 0.002, 0.5276], ["N", 0.6676, 0.1719, 0.5285], ["N", 0.8344, 0.5019, 0.5286], ["N", 0.997, 0.8341, 0.5272], ["N", 0.0041, 0.3313, 0.5286], ["Ga", 0.1664, 0.6626, 0.4896], ["Ga", 0.3337, 0.0005, 0.4866], ["Ga", 0.1682, 0.1675, 0.4904], ["Ga", 0.3346, 0.5012, 0.4917], ["Ga", 0.5002, 0.8341, 0.4913], ["Ga", 0.5014, 0.3349, 0.4907], ["Ga", 0.6662, 0.6667, 0.491], ["Ga", 0.8326, 0.0002, 0.4903], ["Ga", 0.668, 0.1686, 0.4905], ["Ga", 0.8334, 0.5, 0.491], ["Ga", 0.9968, 0.8332, 0.4891], ["Ga", 0.0008, 0.3328, 0.4909], ["N", 0.0, 0.5, 0.4779], ["N", 0.1667, 0.8333, 0.4779], ["N", 0.0, 0.0, 0.4779], ["N", 0.1667, 0.3333, 0.4779], ["N", 0.3333, 0.6667, 0.4779], ["N", 0.3333, 0.1667, 0.4779], ["N", 0.5, 0.5, 0.4779], ["N", 0.6667, 0.8333, 0.4779], ["N", 0.5, 0.0, 0.4779], ["N", 0.6667, 0.3333, 0.4779], ["N", 0.8333, 0.6667, 0.4779], ["N", 0.8333, 0.1667, 0.4779], ["Ga", 0.0, 0.5, 0.4402], ["Ga", 0.1667, 0.8333, 0.4402], ["Ga", 0.0, 0.0, 0.4402], ["Ga", 0.1667, 0.3333, 0.4402], ["Ga", 0.3333, 0.6667, 0.4402], ["Ga", 0.3333, 0.1667, 0.4402], ["Ga", 0.5, 0.5, 0.4402], ["Ga", 0.6667, 0.8333, 0.4402], ["Ga", 0.5, 0.0, 0.4402], ["Ga", 0.6667, 0.3333, 0.4402], ["Ga", 0.8333, 0.6667, 0.4402], ["Ga", 0.8333, 0.1667, 0.4402], ["N", 0.1667, 0.6667, 0.4279], ["N", 0.3333, 1.0, 0.4279], ["N", 0.1667, 0.1667, 0.4279], ["N", 0.3333, 0.5, 0.4279], ["N", 0.5, 0.8333, 0.4279], ["N", 0.5, 0.3333, 0.4279], ["N", 0.6667, 0.6667, 0.4279], ["N", 0.8333, 1.0, 0.4279], ["N", 0.6667, 0.1667, 0.4279], ["N", 0.8333, 0.5, 0.4279], ["N", 0.0, 0.8333, 0.4279], ["N", 1.0, 0.3333, 0.4279], ["Ga", 0.1667, 0.6667, 0.3902], ["Ga", 0.3333, 1.0, 0.3902], ["Ga", 0.1667, 0.1667, 0.3902], ["Ga", 0.3333, 0.5, 0.3902], ["Ga", 0.5, 0.8333, 0.3902], ["Ga", 0.5, 0.3333, 0.3902], ["Ga", 0.6667, 0.6667, 0.3902], ["Ga", 0.8333, 1.0, 0.3902], ["Ga", 0.6667, 0.1667, 0.3902], ["Ga", 0.8333, 0.5, 0.3902], ["Ga", 0.0, 0.8333, 0.3902], ["Ga", 1.0, 0.3333, 0.3902], ["N", 0.0, 0.5, 0.3779], ["N", 0.1667, 0.8333, 0.3779], ["N", 0.0, 0.0, 0.3779], ["N", 0.1667, 0.3333, 0.3779], ["N", 0.3333, 0.6667, 0.3779], ["N", 0.3333, 0.1667, 0.3779], ["N", 0.5, 0.5, 0.3779], ["N", 0.6667, 0.8333, 0.3779], ["N", 0.5, 0.0, 0.3779], ["N", 0.6667, 0.3333, 0.3779], ["N", 0.8333, 0.6667, 0.3779], ["N", 0.8333, 0.1667, 0.3779], ["Ga", 0.0, 0.5, 0.3402], ["Ga", 0.1667, 0.8333, 0.3402], ["Ga", 0.0, 0.0, 0.3402], ["Ga", 0.1667, 0.3333, 0.3402], ["Ga", 0.3333, 0.6667, 0.3402], ["Ga", 0.3333, 0.1667, 0.3402], ["Ga", 0.5, 0.5, 0.3402], ["Ga", 0.6667, 0.8333, 0.3402], ["Ga", 0.5, 0.0, 0.3402], ["Ga", 0.6667, 0.3333, 0.3402], ["Ga", 0.8333, 0.6667, 0.3402], ["Ga", 0.8333, 0.1667, 0.3402], ["N", 0.1667, 0.6667, 0.3279], ["N", 0.3333, 1.0, 0.3279], ["N", 0.1667, 0.1667, 0.3279], ["N", 0.3333, 0.5, 0.3279], ["N", 0.5, 0.8333, 0.3279], ["N", 0.5, 0.3333, 0.3279], ["N", 0.6667, 0.6667, 0.3279], ["N", 0.8333, 1.0, 0.3279], ["N", 0.6667, 0.1667, 0.3279], ["N", 0.8333, 0.5, 0.3279], ["N", 0.0, 0.8333, 0.3279], ["N", 1.0, 0.3333, 0.3279], ["H", 0.3333, 1.0, 0.3082], ["H", 0.1667, 0.1667, 0.3082], ["H", 0.3333, 0.5, 0.3082], ["H", 0.5, 0.8333, 0.3082], ["H", 0.6667, 0.6667, 0.3082], ["H", 0.6667, 0.1667, 0.3082], ["H", 0.8333, 0.5, 0.3082], ["H", 0.0, 0.8333, 0.3082], ["H", 1.0, 0.3333, 0.3082], ["Ga", 0.9984, 0.5031, 0.0003], ["Ga", 0.1665, 0.8336, 0.0001], ["Ga", 0.0035, 0.0087, 0.9974], ["Ga", 0.1686, 0.3353, 0.9981], ["Ga", 0.3331, 0.6709, 0.9995], ["Ga", 0.3332, 0.1645, 0.0019], ["Ga", 0.4999, 0.5007, 0.0087], ["Ga", 0.6674, 0.8355, 0.0001], ["Ga", 0.5012, 0.003, 0.9999], ["Ga", 0.6683, 0.3363, 0.0001], ["Ga", 0.834, 0.6684, 0.9981], ["Ga", 0.8327, 0.1679, 0.9991], ["N", 0.1654, 0.6661, 0.0129], ["N", 0.3344, 0.9991, 0.0131], ["N", 0.1685, 0.1718, 0.0122], ["N", 0.332, 0.5019, 0.0122], ["N", 0.5, 0.8351, 0.0123], ["N", 0.5014, 0.334, 0.0135], ["N", 0.6674, 0.669, 0.0129], ["N", 0.8353, 0.0031, 0.0116], ["N", 0.6678, 0.1686, 0.0124], ["N", 0.8328, 0.503, 0.0125], ["N", 0.9996, 0.8389, 0.011], ["N", 0.0016, 0.3341, 0.0112], ["Ga", 0.1662, 0.6667, 0.05], ["Ga", 0.3335, 0.9989, 0.0503], ["Ga", 0.1659, 0.1669, 0.0497], ["Ga", 0.3302, 0.5, 0.0507], ["Ga", 0.5, 0.8337, 0.0498], ["Ga", 0.5006, 0.3312, 0.0513], ["Ga", 0.6699, 0.6697, 0.0508], ["Ga", 0.8346, 0.0011, 0.0494], ["Ga", 0.6671, 0.1664, 0.0498], ["Ga", 0.8336, 0.5009, 0.0498], ["Ga", 0.0002, 0.8347, 0.049], ["Ga", 1.0, 0.3332, 0.0494], ["N", 0.0, 0.5, 0.0623], ["N", 0.1667, 0.8333, 0.0623], ["N", 0.0, 0.0, 0.0623], ["N", 0.1667, 0.3333, 0.0623], ["N", 0.3333, 0.6667, 0.0623], ["N", 0.3333, 0.1667, 0.0623], ["N", 0.5, 0.5, 0.0623], ["N", 0.6667, 0.8333, 0.0623], ["N", 0.5, 0.0, 0.0623], ["N", 0.6667, 0.3333, 0.0623], ["N", 0.8333, 0.6667, 0.0623], ["N", 0.8333, 0.1667, 0.0623], ["Ga", 0.0, 0.5, 0.1], ["Ga", 0.1667, 0.8333, 0.1], ["Ga", 0.0, 0.0, 0.1], ["Ga", 0.1667, 0.3333, 0.1], ["Ga", 0.3333, 0.6667, 0.1], ["Ga", 0.3333, 0.1667, 0.1], ["Ga", 0.5, 0.5, 0.1], ["Ga", 0.6667, 0.8333, 0.1], ["Ga", 0.5, 0.0, 0.1], ["Ga", 0.6667, 0.3333, 0.1], ["Ga", 0.8333, 0.6667, 0.1], ["Ga", 0.8333, 0.1667, 0.1], ["N", 0.1667, 0.6667, 0.1123], ["N", 0.3333, 1.0, 0.1123], ["N", 0.1667, 0.1667, 0.1123], ["N", 0.3333, 0.5, 0.1123], ["N", 0.5, 0.8333, 0.1123], ["N", 0.5, 0.3333, 0.1123], ["N", 0.6667, 0.6667, 0.1123], ["N", 0.8333, 1.0, 0.1123], ["N", 0.6667, 0.1667, 0.1123], ["N", 0.8333, 0.5, 0.1123], ["N", 0.0, 0.8333, 0.1123], ["N", 1.0, 0.3333, 0.1123], ["Ga", 0.1667, 0.6667, 0.15], ["Ga", 0.3333, 1.0, 0.15], ["Ga", 0.1667, 0.1667, 0.15], ["Ga", 0.3333, 0.5, 0.15], ["Ga", 0.5, 0.8333, 0.15], ["Ga", 0.5, 0.3333, 0.15], ["Ga", 0.6667, 0.6667, 0.15], ["Ga", 0.8333, 1.0, 0.15], ["Ga", 0.6667, 0.1667, 0.15], ["Ga", 0.8333, 0.5, 0.15], ["Ga", 0.0, 0.8333, 0.15], ["Ga", 1.0, 0.3333, 0.15], ["N", 0.0, 0.5, 0.1623], ["N", 0.1667, 0.8333, 0.1623], ["N", 0.0, 0.0, 0.1623], ["N", 0.1667, 0.3333, 0.1623], ["N", 0.3333, 0.6667, 0.1623], ["N", 0.3333, 0.1667, 0.1623], ["N", 0.5, 0.5, 0.1623], ["N", 0.6667, 0.8333, 0.1623], ["N", 0.5, 0.0, 0.1623], ["N", 0.6667, 0.3333, 0.1623], ["N", 0.8333, 0.6667, 0.1623], ["N", 0.8333, 0.1667, 0.1623], ["Ga", 0.0, 0.5, 0.2], ["Ga", 0.1667, 0.8333, 0.2], ["Ga", 0.0, 0.0, 0.2], ["Ga", 0.1667, 0.3333, 0.2], ["Ga", 0.3333, 0.6667, 0.2], ["Ga", 0.3333, 0.1667, 0.2], ["Ga", 0.5, 0.5, 0.2], ["Ga", 0.6667, 0.8333, 0.2], ["Ga", 0.5, 0.0, 0.2], ["Ga", 0.6667, 0.3333, 0.2], ["Ga", 0.8333, 0.6667, 0.2], ["Ga", 0.8333, 0.1667, 0.2], ["N", 0.1667, 0.6667, 0.2123], ["N", 0.3333, 1.0, 0.2123], ["N", 0.1667, 0.1667, 0.2123], ["N", 0.3333, 0.5, 0.2123], ["N", 0.5, 0.8333, 0.2123], ["N", 0.5, 0.3333, 0.2123], ["N", 0.6667, 0.6667, 0.2123], ["N", 0.8333, 1.0, 0.2123], ["N", 0.6667, 0.1667, 0.2123], ["N", 0.8333, 0.5, 0.2123], ["N", 0.0, 0.8333, 0.2123], ["N", 1.0, 0.3333, 0.2123], ["H", 0.3333, 1.0, 0.232], ["H", 0.1667, 0.1667, 0.232], ["H", 0.3333, 0.5, 0.232], ["H", 0.5, 0.8333, 0.232], ["H", 0.6667, 0.6667, 0.232], ["H", 0.6667, 0.1667, 0.232], ["H", 0.8333, 0.5, 0.232], ["H", 0.0, 0.8333, 0.232], ["H", 1.0, 0.3333, 0.232], ["O", 0.6287, 0.186, 0.6288], ["O", 0.9336, 0.2163, 0.8485], ["Ba", 0.2634, 0.9494, 0.7015], ["Ba", 0.7643, 0.0599, 0.6532], ["O", 0.7796, 0.3736, 0.857], ["Ba", 0.602, 0.4061, 0.8829], ["O", 0.986, 0.489, 0.9647], ["Sc", 0.1074, 0.1189, 0.6503], ["O", 0.0061, 0.834, 0.7141], ["O", 0.6693, 0.8972, 0.8376], ["Sc", 0.0041, 0.1809, 0.5937], ["Sc", 0.8128, 0.7318, 0.6978], ["O", 0.5161, 0.986, 0.6779], ["O", 0.8298, 0.1681, 0.5766], ["O", 0.7883, 0.5582, 0.6821], ["O", 0.8076, 0.0204, 0.9155], ["O", 0.684, 0.8479, 0.577], ["O", 0.9581, 0.0308, 0.6225], ["O", 0.2865, 0.7329, 0.6966], ["Ba", 0.274, 0.0273, 0.8792], ["O", 0.0489, 0.3824, 0.7357], ["O", 0.8131, 0.6637, 0.9638], ["O", 0.0378, 0.8574, 0.8802], ["O", 0.1924, 0.5814, 0.6452], ["O", 0.8219, 0.1659, 0.9623], ["Ba", 0.3454, 0.533, 0.6069], ["O", 0.3867, 0.877, 0.8664], ["Ba", 0.09, 0.1926, 0.7227], ["Ba", 0.1473, 0.368, 0.8782], ["Sc", 0.8183, 0.3299, 0.9439], ["O", 0.028, 0.0544, 0.9624], ["O", 0.3496, 0.1694, 0.9673], ["O", 0.3202, 0.7109, 0.5777], ["Ba", 0.8344, 0.0685, 0.8032], ["O", 0.3352, 0.8971, 0.6363], ["O", 0.5248, 0.7779, 0.6364], ["O", 0.2297, 0.3127, 0.6403], ["Ba", 0.0048, 0.8421, 0.9361], ["Ba", 0.7011, 0.0013, 0.724], ["Sc", 0.4957, 0.1794, 0.941], ["O", 0.5611, 0.4477, 0.6335], ["Sc", 0.3664, 0.7691, 0.6594], ["Sc", 0.7368, 0.4041, 0.6549], ["O", 0.5519, 0.2804, 0.6751], ["Ba", 0.0984, 0.6896, 0.6082], ["Ba", 0.699, 0.11, 0.8748], ["O", 0.184, 0.317, 0.5772], ["O", 0.1024, 0.5321, 0.8481], ["Ba", 0.5972, 0.6019, 0.9402], ["Sc", 0.9279, 0.3792, 0.8336], ["Ba", 0.9898, 0.6129, 0.8825], ["Sc", 0.2574, 0.2332, 0.9429], ["Sc", 0.4068, 0.347, 0.668], ["Sc", 0.1488, 0.5137, 0.945], ["Sc", 0.3319, 0.845, 0.9441], ["Ba", 0.6276, 0.3775, 0.7215], ["Ba", 0.8785, 0.7604, 0.7581], ["O", 0.3378, 0.0031, 0.923], ["Sc", 0.8473, 0.8587, 0.5948], ["O", 0.6796, 0.6614, 0.7276], ["Ba", 0.811, 0.8579, 0.8765], ["O", 0.7633, 0.7179, 0.6225], ["O", 0.3533, 0.3265, 0.7073], ["O", 0.6663, 0.8334, 0.9651], ["Sc", 0.0621, 0.3765, 0.6524], ["O", 0.1755, 0.8258, 0.9654], ["O", 0.9884, 0.482, 0.5769], ["O", 0.319, 0.6644, 0.9644], ["O", 0.4389, 0.3195, 0.9238], ["Sc", 0.972, 0.1596, 0.935], ["O", 0.8888, 0.3636, 0.6689], ["Ba", 0.4081, 0.2412, 0.6], ["O", 0.898, 0.325, 0.7963], ["O", 0.2034, 0.6652, 0.9167], ["O", 0.7411, 0.8301, 0.6766], ["O", 0.4242, 0.0848, 0.5661], ["O", 0.9625, 0.2923, 0.6206], ["O", 0.8703, 0.5209, 0.7478], ["O", 0.7493, 0.6304, 0.9004], ["O", 0.1275, 0.1698, 0.913], ["O", 0.8554, 0.6943, 0.5766], ["O", 0.6772, 0.3571, 0.5783], ["Sc", 0.6221, 0.6805, 0.6502], ["O", 0.5217, 0.4937, 0.5784], ["Ba", 0.4099, 0.5785, 0.7156], ["Sc", 0.7018, 0.5393, 0.6015], ["O", 0.0151, 0.1812, 0.6755], ["O", 0.8657, 0.9955, 0.7567], ["O", 0.5033, 0.8482, 0.9206], ["O", 0.189, 0.3556, 0.9614], ["Sc", 0.3742, 0.7433, 0.8929], ["Ba", 0.0191, 0.5566, 0.704], ["Ba", 0.415, 0.7284, 0.8329], ["O", 0.7117, 0.2054, 0.7425], ["O", 0.6614, 0.3239, 0.965], ["O", 0.3981, 0.6, 0.8753], ["O", 0.2803, 0.1093, 0.6607], ["Ba", 0.5278, 0.9389, 0.5971], ["O", 0.9955, 0.3517, 0.9217], ["Sc", 0.828, 0.3365, 0.5979], ["O", 0.0093, 0.0145, 0.5743], ["Sc", 0.4691, 0.0923, 0.6538], ["Sc", 0.6582, 0.971, 0.9437], ["Sc", 0.8885, 0.3582, 0.758], ["O", 0.8378, 0.4916, 0.6211], ["O", 0.457, 0.55, 0.672], ["O", 0.667, 0.2393, 0.9167], ["O", 0.5071, 0.0051, 0.9637]]}, "structure_after_r2scan": {"lattice_angstrom": [[9.567, 5.524, 0.0], [-9.567, 5.524, 0.0], [0.0, 0.0, 51.94]], "sites_fractional": [["Ga", 0.9958, 0.4927, 0.542], ["Ga", 0.1612, 0.8271, 0.532], ["Ga", 0.0027, 0.0038, 0.5395], ["Ga", 0.1722, 0.3328, 0.5419], ["Ga", 0.331, 0.6731, 0.5436], ["Ga", 0.3408, 0.1541, 0.538], ["Ga", 0.5025, 0.5004, 0.5432], ["Ga", 0.6681, 0.8362, 0.5417], ["Ga", 0.4898, 0.0109, 0.5384], ["Ga", 0.6668, 0.3366, 0.5425], ["Ga", 0.8329, 0.6666, 0.5415], ["Ga", 0.8313, 0.1644, 0.5406], ["N", 0.1616, 0.6598, 0.5279], ["N", 0.3233, 0.9894, 0.5227], ["N", 0.1758, 0.1669, 0.5283], ["N", 0.3366, 0.5062, 0.5302], ["N", 0.4994, 0.8413, 0.5299], ["N", 0.4996, 0.332, 0.5286], ["N", 0.6659, 0.6673, 0.5288], ["N", 0.8337, 0.0005, 0.5275], ["N", 0.6664, 0.1704, 0.5284], ["N", 0.8333, 0.5009, 0.5285], ["N", 0.9969, 0.8331, 0.5274], ["N", 0.0026, 0.3301, 0.5285], ["Ga", 0.1662, 0.6628, 0.4899], ["Ga", 0.3336, 0.0003, 0.4869], ["Ga", 0.1681, 0.1675, 0.4906], ["Ga", 0.3344, 0.5009, 0.4918], ["Ga", 0.5, 0.8341, 0.4914], ["Ga", 0.5012, 0.3347, 0.4908], ["Ga", 0.6661, 0.6665, 0.4912], ["Ga", 0.8325, 0.0001, 0.4904], ["Ga", 0.6678, 0.1684, 0.4906], ["Ga", 0.8333, 0.5, 0.4911], ["Ga", 0.9971, 0.8331, 0.4895], ["Ga", 0.0006, 0.3327, 0.491], ["N", 0.0, 0.5, 0.4779], ["N", 0.1667, 0.8333, 0.4779], ["N", 0.0, 0.0, 0.4779], ["N", 0.1667, 0.3333, 0.4779], ["N", 0.3333, 0.6667, 0.4779], ["N", 0.3333, 0.1667, 0.4779], ["N", 0.5, 0.5, 0.4779], ["N", 0.6667, 0.8333, 0.4779], ["N", 0.5, 0.0, 0.4779], ["N", 0.6667, 0.3333, 0.4779], ["N", 0.8333, 0.6667, 0.4779], ["N", 0.8333, 0.1667, 0.4779], ["Ga", 0.0, 0.5, 0.4402], ["Ga", 0.1667, 0.8333, 0.4402], ["Ga", 0.0, 0.0, 0.4402], ["Ga", 0.1667, 0.3333, 0.4402], ["Ga", 0.3333, 0.6667, 0.4402], ["Ga", 0.3333, 0.1667, 0.4402], ["Ga", 0.5, 0.5, 0.4402], ["Ga", 0.6667, 0.8333, 0.4402], ["Ga", 0.5, 0.0, 0.4402], ["Ga", 0.6667, 0.3333, 0.4402], ["Ga", 0.8333, 0.6667, 0.4402], ["Ga", 0.8333, 0.1667, 0.4402], ["N", 0.1667, 0.6667, 0.4279], ["N", 0.3333, 1.0, 0.4279], ["N", 0.1667, 0.1667, 0.4279], ["N", 0.3333, 0.5, 0.4279], ["N", 0.5, 0.8333, 0.4279], ["N", 0.5, 0.3333, 0.4279], ["N", 0.6667, 0.6667, 0.4279], ["N", 0.8333, 1.0, 0.4279], ["N", 0.6667, 0.1667, 0.4279], ["N", 0.8333, 0.5, 0.4279], ["N", 0.0, 0.8333, 0.4279], ["N", 1.0, 0.3333, 0.4279], ["Ga", 0.1667, 0.6667, 0.3902], ["Ga", 0.3333, 1.0, 0.3902], ["Ga", 0.1667, 0.1667, 0.3902], ["Ga", 0.3333, 0.5, 0.3902], ["Ga", 0.5, 0.8333, 0.3902], ["Ga", 0.5, 0.3333, 0.3902], ["Ga", 0.6667, 0.6667, 0.3902], ["Ga", 0.8333, 1.0, 0.3902], ["Ga", 0.6667, 0.1667, 0.3902], ["Ga", 0.8333, 0.5, 0.3902], ["Ga", 0.0, 0.8333, 0.3902], ["Ga", 1.0, 0.3333, 0.3902], ["N", 0.0, 0.5, 0.3779], ["N", 0.1667, 0.8333, 0.3779], ["N", 0.0, 0.0, 0.3779], ["N", 0.1667, 0.3333, 0.3779], ["N", 0.3333, 0.6667, 0.3779], ["N", 0.3333, 0.1667, 0.3779], ["N", 0.5, 0.5, 0.3779], ["N", 0.6667, 0.8333, 0.3779], ["N", 0.5, 0.0, 0.3779], ["N", 0.6667, 0.3333, 0.3779], ["N", 0.8333, 0.6667, 0.3779], ["N", 0.8333, 0.1667, 0.3779], ["Ga", 0.0, 0.5, 0.3402], ["Ga", 0.1667, 0.8333, 0.3402], ["Ga", 0.0, 0.0, 0.3402], ["Ga", 0.1667, 0.3333, 0.3402], ["Ga", 0.3333, 0.6667, 0.3402], ["Ga", 0.3333, 0.1667, 0.3402], ["Ga", 0.5, 0.5, 0.3402], ["Ga", 0.6667, 0.8333, 0.3402], ["Ga", 0.5, 0.0, 0.3402], ["Ga", 0.6667, 0.3333, 0.3402], ["Ga", 0.8333, 0.6667, 0.3402], ["Ga", 0.8333, 0.1667, 0.3402], ["N", 0.1667, 0.6667, 0.3279], ["N", 0.3333, 1.0, 0.3279], ["N", 0.1667, 0.1667, 0.3279], ["N", 0.3333, 0.5, 0.3279], ["N", 0.5, 0.8333, 0.3279], ["N", 0.5, 0.3333, 0.3279], ["N", 0.6667, 0.6667, 0.3279], ["N", 0.8333, 1.0, 0.3279], ["N", 0.6667, 0.1667, 0.3279], ["N", 0.8333, 0.5, 0.3279], ["N", 0.0, 0.8333, 0.3279], ["N", 1.0, 0.3333, 0.3279], ["H", 0.3333, 1.0, 0.3082], ["H", 0.1667, 0.1667, 0.3082], ["H", 0.3333, 0.5, 0.3082], ["H", 0.5, 0.8333, 0.3082], ["H", 0.6667, 0.6667, 0.3082], ["H", 0.6667, 0.1667, 0.3082], ["H", 0.8333, 0.5, 0.3082], ["H", 0.0, 0.8333, 0.3082], ["H", 1.0, 0.3333, 0.3082], ["Ga", 0.9989, 0.5012, 0.0004], ["Ga", 0.167, 0.8317, 0.9996], ["Ga", 0.0037, 0.0064, 0.9976], ["Ga", 0.1689, 0.3331, 0.998], ["Ga", 0.3328, 0.6688, 0.9994], ["Ga", 0.3326, 0.1625, 0.0013], ["Ga", 0.5006, 0.4998, 0.0084], ["Ga", 0.6673, 0.8356, 0.9995], ["Ga", 0.4997, 0.9995, 0.9997], ["Ga", 0.6682, 0.3345, 0.9996], ["Ga", 0.8356, 0.6677, 0.9976], ["Ga", 0.8335, 0.1646, 0.9999], ["N", 0.1658, 0.6649, 0.0128], ["N", 0.334, 0.9977, 0.0129], ["N", 0.1692, 0.1704, 0.0121], ["N", 0.3321, 0.5001, 0.0121], ["N", 0.4995, 0.8329, 0.0123], ["N", 0.5013, 0.3323, 0.013], ["N", 0.6684, 0.6685, 0.0124], ["N", 0.8358, 0.0004, 0.012], ["N", 0.6674, 0.1666, 0.0121], ["N", 0.8328, 0.5014, 0.0122], ["N", 0.0009, 0.8374, 0.011], ["N", 0.0026, 0.3325, 0.0115], ["Ga", 0.1663, 0.6668, 0.0499], ["Ga", 0.3333, 0.9986, 0.05], ["Ga", 0.166, 0.1669, 0.0496], ["Ga", 0.3301, 0.4999, 0.0505], ["Ga", 0.4999, 0.8336, 0.0496], ["Ga", 0.5005, 0.3308, 0.051], ["Ga", 0.6701, 0.6699, 0.0504], ["Ga", 0.8345, 0.0005, 0.0495], ["Ga", 0.6667, 0.1661, 0.0496], ["Ga", 0.8335, 0.5007, 0.0496], ["Ga", 0.0004, 0.8345, 0.0488], ["Ga", 0.0003, 0.3331, 0.0494], ["N", 0.0, 0.5, 0.0623], ["N", 0.1667, 0.8333, 0.0623], ["N", 0.0, 0.0, 0.0623], ["N", 0.1667, 0.3333, 0.0623], ["N", 0.3333, 0.6667, 0.0623], ["N", 0.3333, 0.1667, 0.0623], ["N", 0.5, 0.5, 0.0623], ["N", 0.6667, 0.8333, 0.0623], ["N", 0.5, 0.0, 0.0623], ["N", 0.6667, 0.3333, 0.0623], ["N", 0.8333, 0.6667, 0.0623], ["N", 0.8333, 0.1667, 0.0623], ["Ga", 0.0, 0.5, 0.1], ["Ga", 0.1667, 0.8333, 0.1], ["Ga", 0.0, 0.0, 0.1], ["Ga", 0.1667, 0.3333, 0.1], ["Ga", 0.3333, 0.6667, 0.1], ["Ga", 0.3333, 0.1667, 0.1], ["Ga", 0.5, 0.5, 0.1], ["Ga", 0.6667, 0.8333, 0.1], ["Ga", 0.5, 0.0, 0.1], ["Ga", 0.6667, 0.3333, 0.1], ["Ga", 0.8333, 0.6667, 0.1], ["Ga", 0.8333, 0.1667, 0.1], ["N", 0.1667, 0.6667, 0.1123], ["N", 0.3333, 1.0, 0.1123], ["N", 0.1667, 0.1667, 0.1123], ["N", 0.3333, 0.5, 0.1123], ["N", 0.5, 0.8333, 0.1123], ["N", 0.5, 0.3333, 0.1123], ["N", 0.6667, 0.6667, 0.1123], ["N", 0.8333, 1.0, 0.1123], ["N", 0.6667, 0.1667, 0.1123], ["N", 0.8333, 0.5, 0.1123], ["N", 0.0, 0.8333, 0.1123], ["N", 1.0, 0.3333, 0.1123], ["Ga", 0.1667, 0.6667, 0.15], ["Ga", 0.3333, 1.0, 0.15], ["Ga", 0.1667, 0.1667, 0.15], ["Ga", 0.3333, 0.5, 0.15], ["Ga", 0.5, 0.8333, 0.15], ["Ga", 0.5, 0.3333, 0.15], ["Ga", 0.6667, 0.6667, 0.15], ["Ga", 0.8333, 1.0, 0.15], ["Ga", 0.6667, 0.1667, 0.15], ["Ga", 0.8333, 0.5, 0.15], ["Ga", 0.0, 0.8333, 0.15], ["Ga", 1.0, 0.3333, 0.15], ["N", 0.0, 0.5, 0.1623], ["N", 0.1667, 0.8333, 0.1623], ["N", 0.0, 0.0, 0.1623], ["N", 0.1667, 0.3333, 0.1623], ["N", 0.3333, 0.6667, 0.1623], ["N", 0.3333, 0.1667, 0.1623], ["N", 0.5, 0.5, 0.1623], ["N", 0.6667, 0.8333, 0.1623], ["N", 0.5, 0.0, 0.1623], ["N", 0.6667, 0.3333, 0.1623], ["N", 0.8333, 0.6667, 0.1623], ["N", 0.8333, 0.1667, 0.1623], ["Ga", 0.0, 0.5, 0.2], ["Ga", 0.1667, 0.8333, 0.2], ["Ga", 0.0, 0.0, 0.2], ["Ga", 0.1667, 0.3333, 0.2], ["Ga", 0.3333, 0.6667, 0.2], ["Ga", 0.3333, 0.1667, 0.2], ["Ga", 0.5, 0.5, 0.2], ["Ga", 0.6667, 0.8333, 0.2], ["Ga", 0.5, 0.0, 0.2], ["Ga", 0.6667, 0.3333, 0.2], ["Ga", 0.8333, 0.6667, 0.2], ["Ga", 0.8333, 0.1667, 0.2], ["N", 0.1667, 0.6667, 0.2123], ["N", 0.3333, 1.0, 0.2123], ["N", 0.1667, 0.1667, 0.2123], ["N", 0.3333, 0.5, 0.2123], ["N", 0.5, 0.8333, 0.2123], ["N", 0.5, 0.3333, 0.2123], ["N", 0.6667, 0.6667, 0.2123], ["N", 0.8333, 1.0, 0.2123], ["N", 0.6667, 0.1667, 0.2123], ["N", 0.8333, 0.5, 0.2123], ["N", 0.0, 0.8333, 0.2123], ["N", 1.0, 0.3333, 0.2123], ["H", 0.3333, 1.0, 0.232], ["H", 0.1667, 0.1667, 0.232], ["H", 0.3333, 0.5, 0.232], ["H", 0.5, 0.8333, 0.232], ["H", 0.6667, 0.6667, 0.232], ["H", 0.6667, 0.1667, 0.232], ["H", 0.8333, 0.5, 0.232], ["H", 0.0, 0.8333, 0.232], ["H", 1.0, 0.3333, 0.232], ["O", 0.613, 0.1748, 0.6294], ["O", 0.8913, 0.1883, 0.8497], ["Ba", 0.2451, 0.9331, 0.7021], ["Ba", 0.7546, 0.0491, 0.6531], ["O", 0.7256, 0.3426, 0.8595], ["Ba", 0.5525, 0.4277, 0.878], ["O", 0.9859, 0.4806, 0.9651], ["Sc", 0.0976, 0.1099, 0.6506], ["O", 0.9897, 0.8126, 0.7157], ["O", 0.6761, 0.8452, 0.8328], ["Sc", 0.0004, 0.1763, 0.5942], ["Sc", 0.7984, 0.7188, 0.699], ["O", 0.5067, 0.9722, 0.6788], ["O", 0.8282, 0.1658, 0.5763], ["O", 0.7719, 0.5487, 0.6818], ["O", 0.8095, 0.0086, 0.9159], ["O", 0.6801, 0.8458, 0.5769], ["O", 0.9502, 0.0223, 0.6226], ["O", 0.2722, 0.7187, 0.6975], ["Ba", 0.2731, 0.9984, 0.8776], ["O", 0.0149, 0.3589, 0.7376], ["O", 0.8198, 0.6673, 0.9633], ["O", 0.0364, 0.8382, 0.8807], ["O", 0.1852, 0.5712, 0.6455], ["O", 0.826, 0.1583, 0.9636], ["Ba", 0.3395, 0.5249, 0.6077], ["O", 0.3999, 0.8558, 0.8654], ["Ba", 0.0651, 0.1768, 0.7234], ["Ba", 0.1136, 0.342, 0.877], ["Sc", 0.8175, 0.3151, 0.9455], ["O", 0.0296, 0.0498, 0.9628], ["O", 0.347, 0.1651, 0.9667], ["O", 0.3161, 0.7054, 0.5776], ["Ba", 0.8219, 0.0527, 0.8018], ["O", 0.3253, 0.8848, 0.6372], ["O", 0.5162, 0.7684, 0.6371], ["O", 0.2229, 0.3007, 0.6397], ["Ba", 0.0126, 0.8489, 0.9353], ["Ba", 0.6762, 0.9905, 0.7233], ["Sc", 0.4924, 0.1666, 0.9412], ["O", 0.5566, 0.4408, 0.6334], ["Sc", 0.3572, 0.7573, 0.6602], ["Sc", 0.7223, 0.3939, 0.6546], ["O", 0.5374, 0.269, 0.6751], ["Ba", 0.0919, 0.6813, 0.6096], ["Ba", 0.6657, 0.089, 0.8778], ["O", 0.1781, 0.3137, 0.577], ["O", 0.0469, 0.4977, 0.8518], ["Ba", 0.6039, 0.6094, 0.9406], ["Sc", 0.8756, 0.3494, 0.8358], ["Ba", 0.9512, 0.5814, 0.8867], ["Sc", 0.263, 0.2341, 0.9413], ["Sc", 0.3915, 0.3338, 0.6683], ["Sc", 0.1464, 0.5037, 0.9449], ["Sc", 0.3279, 0.8322, 0.9433], ["Ba", 0.6061, 0.3645, 0.7215], ["Ba", 0.8567, 0.742, 0.7596], ["O", 0.336, 0.9929, 0.922], ["Sc", 0.8417, 0.8535, 0.5949], ["O", 0.6612, 0.6443, 0.7283], ["Ba", 0.8219, 0.864, 0.8749], ["O", 0.7531, 0.7114, 0.6222], ["O", 0.3332, 0.3121, 0.7069], ["O", 0.6636, 0.8378, 0.9648], ["Sc", 0.0489, 0.3669, 0.653], ["O", 0.1744, 0.8197, 0.965], ["O", 0.9849, 0.479, 0.5768], ["O", 0.3157, 0.6562, 0.9643], ["O", 0.4448, 0.3118, 0.9223], ["Sc", 0.9698, 0.1489, 0.9358], ["O", 0.8766, 0.3561, 0.6689], ["Ba", 0.4076, 0.235, 0.6009], ["O", 0.8549, 0.2995, 0.7981], ["O", 0.2013, 0.6531, 0.9162], ["O", 0.7316, 0.8195, 0.6773], ["O", 0.4205, 0.08, 0.5663], ["O", 0.9528, 0.2834, 0.6208], ["O", 0.8449, 0.5041, 0.7485], ["O", 0.7316, 0.6283, 0.8983], ["O", 0.1256, 0.1634, 0.9129], ["O", 0.8517, 0.6905, 0.5767], ["O", 0.674, 0.3522, 0.5779], ["Sc", 0.6147, 0.6701, 0.6507], ["O", 0.517, 0.4884, 0.5783], ["Ba", 0.397, 0.566, 0.7153], ["Sc", 0.6971, 0.5346, 0.6015], ["O", 0.0064, 0.178, 0.6751], ["O", 0.8515, 0.9841, 0.7557], ["O", 0.499, 0.8329, 0.9195], ["O", 0.1905, 0.3504, 0.9611], ["Sc", 0.3686, 0.7177, 0.8924], ["Ba", 0.9995, 0.5414, 0.7058], ["Ba", 0.4309, 0.7093, 0.8316], ["O", 0.6805, 0.1881, 0.7434], ["O", 0.6603, 0.3219, 0.9644], ["O", 0.3874, 0.5687, 0.8741], ["O", 0.2657, 0.0942, 0.6613], ["Ba", 0.5174, 0.9289, 0.598], ["O", 0.9888, 0.3419, 0.9222], ["Sc", 0.8252, 0.3326, 0.5976], ["O", 0.0036, 0.0108, 0.5743], ["Sc", 0.4572, 0.0795, 0.6551], ["Sc", 0.6535, 0.9744, 0.9418], ["Sc", 0.8557, 0.339, 0.7595], ["O", 0.8298, 0.4836, 0.6211], ["O", 0.4471, 0.5386, 0.672], ["O", 0.662, 0.1737, 0.9231], ["O", 0.4972, 0.9939, 0.9638]]}, "definitions": "The barrier for holes is the channel's valence edge less the insulator's, and that for electrons is the insulator's conduction edge less the channel's. By our own rule, the glass's valence edge passes over one filled level for every 20 anions, which in oxides usually puts it 0.2 to 0.7 eV under the highest, and with nitrogen can put it further. Its conduction edge passes over up to as many empty levels that are spread over fewer than ten atoms.", "run_times": ["r²SCAN and HSE06 on the channel's crystal (4 atoms): 11 s on 16 vCPUs (Intel Xeon).", "melt, quench and vibrations of the glass with PET-MAD, 6 runs (99 atoms): 822 to 1,920 s each on 4 vCPUs (AMD EPYC, Intel Xeon).", "r²SCAN relaxation of the glass in the DFT code, 6 runs (99 atoms): 348 to 1,163 s each on 16 vCPUs (Intel Xeon).", "levels of the glass in the DFT code, once with HSE06 and twice with dielectric-dependent PBE0, 6 runs (99 atoms): 363 to 711 s each on 16 vCPUs (AMD EPYC, Intel Xeon).", "melt and quench of the insulator on the channel with PET-MAD, 10 runs (276 atoms): 1,016 to 2,863 s each on 16 vCPUs (AMD EPYC, Intel Xeon).", "r²SCAN relaxation of the stack in the DFT code, 10 runs (366 atoms): 542 to 1,693 s each on 16 vCPUs (Intel Xeon)."]}